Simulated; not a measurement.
{"formula": "Co2CuGe", "space_group": "I4/mmm", "property": "Bader charges", "method": {"name": "r²SCAN, with Bader's analysis of the density", "program": "our DFT code", "known_error": "In our tests on over 100 crystals, our DFT code's and VASP's mean charges of an element differed by 0.01 e in the median, and by about 0.3 e at most, in perchlorates, where our DFT code's match a calculation with all the electrons."}, "notes": ["A Bader charge is not an oxidation state: in a salt it's usually smaller, and in an alloy it also counts how the atoms share the space.", "Our own script averages the atoms' charges, and gives any maximum of the density on a bond between two like atoms of a non-metal or metalloid to those atoms.", "Electrons between the atoms, as in an electride, count as an atom's unless the density has a maximum there.", "The remaining notes are on the crystal's structure and ground state.", "r²SCAN puts the magnetic metals Cr, Fe and Co too low in energy beside many of their compounds, so one that has been made can seem unstable, most of all where that element is among its competing phases.", "r²SCAN can give a metal moments that are too large, or that the real one lacks, and can choose the wrong order."], "structure": {"cell": {"a": 3.92, "c": 5.914}, "sites": [["Co", "4d", 0, 0.5, 0.25], ["Cu", "2a", 0, 0, 0], ["Ge", "2b", 0, 0, 0.5]], "relaxed_in": "r²SCAN", "starting_structure": "a calculated one from the Alexandria database"}, "values": {"mean_charges_e": {"Co": -0.02, "Cu": 0.03, "Ge": 0.0}, "mean_basin_volumes_Å3": {"Co": 10.9, "Cu": 10.5, "Ge": 13.1}}, "ground_state": {"method": "r²SCAN", "program": "our DFT code", "energy_above_hull_meV_per_atom": 113, "magnetic_order": "antiferromagnetic"}, "notes_on_the_results": {"notes": ["The remaining notes are on the crystal's structure and ground state.", "The crystal's relaxation began in space group Fm-3m with 4 atoms in the primitive cell, and didn't keep that symmetry."]}, "run_times": {"this_property": ["Our DFT code, r²SCAN single point with Bader charges (8 atoms, 972 k-points, spin-polarised): 1.7 min on 4 vCPUs (AMD EPYC)."]}}